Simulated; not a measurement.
{"formula": "NdPO4", "space_group": "P2_1/c", "property": "the elastic constants, and the bulk, shear and Young's moduli", "method": {"name": "small strains, starting from the crystal as relaxed in PBE+D3", "program": "our DFT code", "run_in": "PBE+D3", "as_run": ["Our DFT code strained the relaxed crystal, in PBE+D3."], "in_general": "The cell is strained slightly along each independent direction, its atoms are relaxed, and the elastic constants are read from the stresses, in the ground state's own method and magnetic order. The moduli are Hill's means for a dense polycrystal at 0 K. They say how a perfect crystal gives at first, and nothing of when it yields or breaks. Our DFT code, VASP or ABINIT gives the forces and stresses, and our own scripts fit the constants to them. Outside our DFT code they also relax the atoms, and they correct VASP's stress for its cutoff.", "caveats": ["Our PAW files hold the 4f electrons of Nd in the core, as those of a trivalent ion, so its 4f moments and levels are left out unless a method treats that shell by name."]}, "notes": ["Our DFT code strained the relaxed crystal, in PBE+D3."], "structure": {"cell": {"a": 6.422, "b": 6.995, "c": 8.162, "beta": 126.14}, "sites": [["Nd", "4e", 0.1833, 0.1572, 0.2821], ["P", "4e", 0.3102, 0.6617, 0.1975], ["O", "4e", 0.1176, 0.6668, 0.6181], ["O", "4e", 0.1904, 0.5043, 0.2515], ["O", "4e", 0.3376, 0.6035, 0.0276], ["O", "4e", 0.4108, 0.2113, 0.1233]], "relaxed_in": "PBE+D3", "starting_structure": "a measured one from the Crystallography Open Database"}, "values": {"bulk_modulus_in_GPa": 119, "shear_modulus_in_GPa": 59, "Young's_modulus_in_GPa": 151}, "notes_on_the_results": {"notes": ["Elastic constants in GPa (atoms relaxed under strains of about 1%, x along a and y in the plane of a and b): C₁₁ = 254, C₁₂ = 69.0, C₁₃ = 73.1, C₂₂ = 222, C₂₃ = 72.6, C₃₃ = 189, C₄₄ = 54.6, C₅₅ = 49.8, C₆₆ = 51.3, C₁₅ = −0.1, C₂₅ = −18.2, C₃₅ = −14.6, C₄₆ = −13.5.", "A polycrystal, by Hill's mean: bulk modulus 119 GPa, shear modulus 58.7 GPa, Young's modulus 151 GPa, Poisson's ratio 0.29."]}, "run_times": {"this_calculation": ["Our DFT code, PBE+D3 relaxation in a fixed cell for the elastic constants, 9 runs (24 atoms, 72 k-points): from 15 s to 67 s (both of those: 6 steps) on 16 vCPUs, summing to 4.7 min."]}}